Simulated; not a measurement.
{"formula": "Ag2Ga2GeO6", "space_group": "C2/m", "property": "relaxed structure and formation energy", "method": {"name": "r²SCAN", "program": "dft", "known_error": "On oxides and halides in our tests, it missed measured formation enthalpies by 0.07 eV per atom and volumes by 1% on average. Its competing phases and elements may have used any of our builds. Put on one zero, their energies agreed within 0.13 meV per atom in nine of ten, but about one magnetic run in fifty ended in another state."}, "notes": ["A learned potential took the relaxation's first steps, and DFT finished it. No distortion of lower symmetry was looked for, except any that an order of spins or orbitals brings, so the crystal may be unstable against one.", "The hull is built from a list of measured and predicted phases of these elements, in the same method. Most of those were relaxed by a learned potential and then loosely by DFT, which in a few left the potential's cell as it was.", "In our tests the cohesive energies of 22 transition metals missed by 0.4 eV per atom on average, and a compound carries its elements' errors in proportion.", "A label such as O1 counts that element's sites, in the structure's order.", "Our list of phases has no other structure of this formula, so none was compared.", "r²SCAN puts Cu's and Ag's filled d levels too high, so such a compound's gap is typically 0.8 to 1.5 eV too narrow, and can close."], "structure": {"cell": {"a": 5.076, "b": 8.806, "c": 6.344, "beta": 101.43}, "sites": [["Ag", "4g", 0, 0.1659, 0], ["Ga", "4h", 0, 0.3377, 0.5], ["Ge", "2c", 0, 0, 0.5], ["O", "4i", 0.3538, 0, 0.6552], ["O", "8j", 0.1175, 0.1634, 0.3379]], "relaxed_in": "r²SCAN", "before_relaxation": {"source": "a calculated one from the Alexandria database", "space_group": "C2/m", "cell": {"a": 5.164, "b": 8.959, "c": 6.432, "beta": 101.31}, "sites": [["Ag", "4g", 0, 0.166, 0], ["Ga", "4h", 0, 0.3378, 0.5], ["Ge", "2c", 0, 0, 0.5], ["O", "4i", 0.3526, 0, 0.6538], ["O", "8j", 0.1174, 0.1638, 0.3375]]}}, "values": {"formation_energy_eV_per_atom": -1.477, "energy_above_hull_meV_per_atom": 53, "cohesive_energy_eV_per_atom": 4.42, "band_gap_eV": 1.43, "gap_is_direct": false, "least_direct_gap_eV": 1.49, "density_g_per_cm3": 6.26, "volume_Å3_per_atom": 12.64, "magnetic_order": "none", "dimensions_of_bonding": 3, "is_polar": false, "nearest_neighbours_Å": {"Ge–O": 1.87, "Ga–O": 1.96, "Ag–O": 2.11}, "neighbours": {"Ag": "2 O at 2.11 Å (179° apart) and 3 Ag (1 at 2.92 and 2 at 2.94 Å)", "Ga": "6 O (2 at 1.96, 2 at 2.00 and 2 at 2.01 Å) [GaO₆ octahedron, angles 80 to 100°]", "Ge": "6 O (2 at 1.87 and 4 at 1.93 Å) [GeO₆ octahedron, angles 84 to 96°]", "O1": "1 Ge at 1.87 Å and 2 Ga at 1.96 Å", "O2": "1 Ge at 1.93 Å, 2 Ga at 2.00 and 2.01 Å and 1 Ag at 2.11 Å"}, "shortest_distances_of_other_pairs_Å": {"Ga–Ga": 2.86, "Ga–Ge": 2.91, "Ag–Ge": 3.49, "Ag–Ga": 3.51}, "lowest_mixture_of_other_formulas": [{"formula": "AgGaO2", "space_group": "P6_3/mmc", "share_of_atoms": 0.727, "formation_energy_eV_per_atom": -1.423, "structure_is_from": "the Materials Project"}, {"formula": "GeO2", "space_group": "P4_2/mnm", "share_of_atoms": 0.273, "formation_energy_eV_per_atom": -1.818, "structure_is_from": "the Materials Project"}], "energy_above_that_mixture_meV_per_atom": 53}, "notes_on_the_results": {"notes": ["Through its 6 O, Ga shares edges with 3 Ga and 3 Ge. Through its 6 O, Ge shares edges with 6 Ga. That count leaves out Ag.", "The formation energy is relative to fcc Ag, α-Ga, diamond Ge and O₂ molecules.", "No moments survive from a start with parallel spins.", "The band gap is indirect, from a point near k = (0.14, 0.01, −0.29) to Γ. The least direct gap lies at Γ. Here k is in the reciprocal axes of the conventional cell."]}, "run_times": {"relaxation_and_ground_state": ["The learned potential PET-MAD, first guess at the structure, which DFT may not use (11 atoms): 13 s on 4 vCPUs (AMD EPYC).", "r²SCAN single point, 2 runs (11 atoms): 13 s (80 k-points, spin-polarised) and 19 s (300 k-points) on 4 vCPUs (AMD EPYC).", "r²SCAN relaxation (11 atoms, 80 k-points, 6 steps): 15 s on 4 vCPUs (AMD EPYC).", "r²SCAN single point with band energies, 3 runs (11 atoms, 80 k-points): from 9 s (bands at 17 k-points) to 17 s (bands at 115 k-points) on 4 vCPUs (AMD EPYC), summing to 36 s.", "Together these used 6.4 vCPU-minutes."]}}